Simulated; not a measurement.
{"formula": "Tl2PbRh2O6", "space_group": "C2/m", "property": "spin–orbit splittings at the band edges", "method": {"name": "r²SCAN with spin–orbit coupling", "program": "dft", "known_error": "In our tests on 11 semiconductors with no atom heavier than tellurium, r²SCAN's split-off energies were typically 5% under the measured ones (in Carrier and Wei, arXiv:cond-mat/0403409), while its gaps are usually too narrow, and its spin splittings have had only one test against measurement (Sakano et al., arXiv:1205.3005)."}, "notes": ["The bands, and so the gap, were made self-consistent with spin–orbit coupling, with no atom moved.", "The crystal has an inversion, which with time reversal keeps every level twofold, so no band's spins are split.", "Coordinates of k are in the reciprocal axes of the conventional cell."], "caution": "The crystal's structure or ground state is in some doubt; see the notes after the results.", "values": {"r²SCAN_gap_without_the_coupling_eV": 0.78, "r²SCAN_gap_with_the_coupling_eV": 0.71, "valence_top_at": "near k = (0.08, 0.56, −0.06)", "conduction_bottom_at": "near k = (0.6, 0, −0.02)", "valence_spin_splitting_meV": 0, "valence_spin_splitting_coefficient_α_eV_Å": 0, "conduction_spin_splitting_meV": 0, "conduction_spin_splitting_coefficient_α_eV_Å": 0}, "structure": {"cell": {"a": 5.555, "b": 9.674, "c": 6.638, "beta": 107.3}, "sites": [["Tl", "4g", 0, 0.169, 0], ["Pb", "2c", 0, 0, 0.5], ["Rh", "4h", 0, 0.3341, 0.5], ["O", "4i", 0.3012, 0, 0.3391], ["O", "8j", 0.2353, 0.1792, 0.6622]], "relaxed_in": "r²SCAN", "starting_structure": "a calculated one from the Alexandria database"}, "ground_state": {"method": "r²SCAN", "program": "dft", "energy_above_hull_meV_per_atom": 53, "magnetic_order": "none"}, "notes_on_the_results": {"notes": ["Without the coupling, neither edge is a threefold level that lies clear of the other bands, so no split-off energy is given.", "The remaining notes are on the crystal's structure and ground state.", "In our tests on compounds of Rh, Ir, Pd, Pt or Au with oxygen or a halogen, so narrow a gap in r²SCAN was typically 45 to 65% narrower than HSE06's, which may itself be too wide."]}, "run_times": {"this_property": ["r²SCAN+SOC single point with band energies (11 atoms, 100 k-points, with a search for the band edges over many further k-points): 6 s on 16 vCPUs (AMD EPYC)."]}}